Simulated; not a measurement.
{"formula": "Ta2NbTe6", "space_group": "C2/m", "property": "orbital make-up of the electronic states", "method": {"name": "r²SCAN+rVV10, with Löwdin's projections of the states", "program": "our DFT code", "known_error": "In our tests on 61 crystals, our DFT code and VASP agreed within 0.05 eV on a centre and 1 point on a share nine times in ten, but another choice of orbitals often changes a share by 10 to 60% of itself, and typically moves a centre by 0.1 eV, or by 0.3 for an early metal's d and 0.7 for a metal's p."}, "notes": ["Our DFT code projects the states on free atoms' orbitals, made orthogonal by Löwdin's method, and our own script averages over energy, so counts and shares are approximate.", "A shell's centre is the mean energy of the middle 80% of its filled states, over all its element's atoms, and its marks are the means around their 10% and 90% points. Its count includes its share of the bonds, so a formally empty shell has one too.", "Energies are from the Fermi level, and states are counted down to −17 eV. A shell may have gaps between its marks, so its centre is a mean and needn't be a level. Weight in a distant band can pull a mark far out, and the centre too.", "Densities of states are of both spins, and are converged to about 5%, except beside narrow peaks and in dips. Those at the Fermi level are averaged over about 0.1 eV, so beside a steep edge they take in its tail.", "The rest of the states lies in shells that aren't named, such as most elements' outer s, or in no orbital, as between the atoms. Most metals' empty p shells aren't projected on, so their neighbours' counts and shares take in part of that weight.", "These states are calculated without spin–orbit coupling, which would split Ta 5d and Te 5p."], "values": {"filled_shells": {"Ta 5d": {"electrons_per_atom": 4.1, "centre_eV": -2.55, "lower_mark_eV": null, "upper_mark_eV": -0.5}, "Nb 4d": {"electrons_per_atom": 4.4, "centre_eV": -2.21, "lower_mark_eV": -6.5, "upper_mark_eV": -0.4}, "Te 5s": {"electrons_per_atom": 1.8, "centre_eV": -11.33, "lower_mark_eV": -12.3, "upper_mark_eV": -7.3}, "Te 5p": {"electrons_per_atom": 4.2, "centre_eV": -3.0, "lower_mark_eV": -5.1, "upper_mark_eV": -1.0}}, "states_at_the_fermi_level_per_eV_per_atom": 0.4, "mean_states_per_eV_per_atom_in_ranges_from_the_fermi_level": {"−1.5 to 0 eV": 0.62, "−0.3 to 0 eV": 0.42, "0 to 0.3 eV": 0.37, "0 to 1.5 eV": 0.42}, "shares_at_the_fermi_level_percent": {"Te 5p": 37, "Ta 5d": 33, "Nb 4d": 26, "Te 5s": 1, "the rest": 3}, "states_at_the_fermi_level_per_eV_per_atom_of_its_element": {"Ta 5d": 0.59, "Nb 4d": 0.94, "Te 5s": 0.007, "Te 5p": 0.22}}, "structure": {"cell": {"a": 17.715, "b": 3.645, "c": 8.175, "beta": 110.88}, "sites": [["Ta", "4i", 0.3555, 0, 0.7165], ["Nb", "2a", 0, 0, 0], ["Te", "4i", 0.1689, 0, 0.0569], ["Te", "4i", 0.1785, 0, 0.5649], ["Te", "4i", 0.4903, 0, 0.2594]], "relaxed_in": "r²SCAN+rVV10", "starting_structure": "a calculated one from the Alexandria database"}, "ground_state": {"method": "r²SCAN+rVV10", "program": "our DFT code", "energy_above_hull_meV_per_atom": 7, "magnetic_order": "none"}, "notes_on_the_results": {"notes": ["Part of Ta 5d lies far down, among the s bands, which pull its lower mark down to −7.2 eV, so that isn't given as a value.", "Within 1.5 eV of the Fermi level the density of states, per eV and atom and averaged over about 0.1 eV, is highest (0.91) at the lower end of that range. Within 1.5 eV of the Fermi level it is lowest (0.24) at +0.70 eV."]}, "run_times": {"this_property": ["Our DFT code, r²SCAN+rVV10 single point with density of states (9 atoms, 500 k-points, 2,916-point k-mesh for the density of states): 83 s on 16 vCPUs (AMD EPYC)."]}}